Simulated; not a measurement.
{"formula": "SrAu4Al8Si", "space_group": "I4/mmm", "property": "Mössbauer parameters", "of": {"nucleus": "197Au"}, "method": {"name": "r²SCAN", "program": "dft", "known_error": "Those of linear gold(I) were 11 to 38% too small, and those of square-planar gold(III) up to 1.9 mm/s off, most of all where the measured one is near zero."}, "notes": ["Spin–orbit coupling is left out, which can move the gradients at and beside Au. In our tests it moved some heavy elements' by next to nothing, and Bi's in Bi₂Se₃ by over half.", "The line was fitted to shifts from −1.47 to +2.45 mm/s, so one outside that range may be further off."], "caution": "Some of these results are doubtful; see the notes after them.", "structure": {"cell": {"a": 6.052, "c": 28.787}, "sites": [["Sr", "4d", 0, 0.5, 0.25], ["Au", "2a", 0, 0, 0], ["Au", "2b", 0, 0, 0.5], ["Au", "4e", 0, 0, 0.206], ["Au", "8g", 0, 0.5, 0.1035], ["Al", "16m", 0.2496, 0.2496, 0.1544], ["Al", "16m", 0.2493, 0.2493, 0.4482], ["Si", "4e", 0, 0, 0.2942]], "relaxed_in": "r²SCAN", "starting_structure": "a guess, made by putting other elements into another crystal's structure, and relaxing or resizing it with learned potentials"}, "values": {"sites": {"Au1": {"isomer_shift_mm_per_s": null, "quadrupole_splitting_mm_per_s": -0.46, "Vzz_1e21_V_per_m2": -4.35, "asymmetry": 0, "Vzz_axis": "along c"}, "Au2": {"isomer_shift_mm_per_s": null, "quadrupole_splitting_mm_per_s": -0.44, "Vzz_1e21_V_per_m2": -4.17, "asymmetry": 0, "Vzz_axis": "along c"}, "Au3": {"isomer_shift_mm_per_s": null, "quadrupole_splitting_mm_per_s": -1.16, "Vzz_1e21_V_per_m2": -10.9, "asymmetry": 0, "Vzz_axis": "along c (towards a neighbouring Si)"}, "Au4": {"isomer_shift_mm_per_s": null, "quadrupole_splitting_mm_per_s": 0.83, "Vzz_1e21_V_per_m2": 7.29, "asymmetry": 0.69, "Vzz_axis": "along c"}}}, "ground_state": {"method": "r²SCAN", "program": "dft", "energy_above_hull_meV_per_atom": 0, "magnetic_order": "none"}, "notes_on_the_results": {"notes": ["The parameters are for atoms at rest. Velocities are for the γ ray of 77.3 keV. The splitting has the sign of eQVzz, for the ground level's tabulated quadrupole moment Q of +547 mb (Stone, IAEA, INDC(NDS)-0833, 2021). A site's number counts its element's sites in the structure's order.", "At Au1 the isomer shift comes out as +5.56 mm/s.", "At Au1, a coarser mesh of k-points changes the quadrupole splitting by 0.09 mm/s.", "At Au2 the isomer shift comes out as +5.57 mm/s.", "At Au2, a coarser mesh of k-points changes the quadrupole splitting by 0.02 mm/s.", "At Au3 the isomer shift comes out as +4.94 mm/s.", "At Au3, a coarser mesh of k-points changes the quadrupole splitting by 0.11 mm/s.", "At Au4 the isomer shift comes out as +5.59 mm/s.", "At Au4, a coarser mesh of k-points changes the quadrupole splitting by 0.06 mm/s.", "By Löwdin's projections in the DFT code, Au1's d orbitals hold 9.49 electrons, and dxy + dx²−y² − (dxz + dyz)/2 − dz² is 0.00, with z along the axis of Vzz; Au3's d orbitals hold 9.55 electrons, and dxy + dx²−y² − (dxz + dyz)/2 − dz² is +0.01, with z along the axis of Vzz; Au4's d orbitals hold 9.49 electrons, and dxy + dx²−y² − (dxz + dyz)/2 − dz² is −0.01, with z along the axis of Vzz. These counts move charge from anions to cations, so they compare only between sites with like neighbours, and to about 0.03 electron. A positive imbalance makes Vzz more positive, but uneven p orbitals, which aren't counted, often outweigh it.", "The isomer shift is against a source in Pt, from the density at the nucleus by a straight line that is fitted to the measured shifts of 12 sites. It misses those by nearly a fifth of their range, so the shift isn't given as a value."]}, "run_times": {"this_property": ["r²SCAN single point with electric field gradients (28 atoms, 243 k-points): 1.8 min on 4 vCPUs (Intel Xeon).", "r²SCAN single point with electric field gradients on a coarser k-mesh as a check (28 atoms, 100 k-points): 52 s on 4 vCPUs (Intel Xeon).", "r²SCAN single point (28 atoms, 243 k-points): 19 s on 16 vCPUs (Intel Xeon).", "Together these used 16 vCPU-minutes."]}}